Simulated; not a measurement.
{"formula": "CsInAl2I8", "space_group": "R-3", "property": "relaxed structure and formation energy", "method": {"name": "r²SCAN+rVV10", "program": "our DFT code"}, "notes": ["A learned potential took the relaxation's first steps, and DFT finished it. No distortion of lower symmetry was looked for, except any that an order of spins or orbitals brings, so the crystal may be unstable against one.", "The values with spin–orbit coupling rest on a further run, with no atom moved. All the others leave it out. In our tests on six compounds, our DFT code and VASP differed by 0.01 eV per atom on average in the coupling's effect on the formation energy.", "The hull is built from a list of measured and predicted phases of these elements, in the same method. Most of those were relaxed by a learned potential and then loosely by DFT, which in a few left the potential's cell as it was.", "A label such as I1 counts that element's sites, in the structure's order.", "The formation energy is relative to bcc Cs, fcc In, fcc Al and solid I₂.", "Our list of phases has no other structure of this formula, so none was compared.", "The gap of a halide in r²SCAN+rVV10 is typically 25 to 35% too narrow, by our tests."], "values": {"formation_energy_eV_per_atom": -0.927, "energy_above_hull_meV_per_atom": 12, "cohesive_energy_eV_per_atom": 2.81, "band_gap_eV": 3.19, "gap_is_direct": false, "least_direct_gap_eV": 3.37, "density_g_per_cm3": 4.2, "volume_Å3_per_atom": 43.39, "magnetic_order": "none", "formation_energy_with_spin_orbit_eV_per_atom": -0.91, "band_gap_with_spin_orbit_eV": 3.13, "least_direct_gap_with_spin_orbit_eV": 3.29, "dimensions_of_bonding": 3, "is_polar": false, "nearest_neighbours_Å": {"Al–I": 2.54, "In–I": 3.44, "Cs–I": 4.06}, "neighbours": {"Cs": "12 I (6 at 4.06 and 6 at 4.35 Å) [CsI₁₂ cuboctahedron]", "In": "6 I at 3.44 Å [InI₆ octahedron]", "Al": "4 I (1 at 2.54 and 3 at 2.55 Å) [AlI₄ tetrahedron]", "I1": "1 Al at 2.54 Å and 3 Cs at 4.35 Å", "I2": "1 Al at 2.55 Å, 1 In at 3.44 Å (Al–I–In 119°) and 1 Cs at 4.06 Å"}, "lowest_mixture_of_other_formulas": [{"formula": "CsAlI4", "space_group": "P2_1/c", "share_of_atoms": 0.5, "formation_energy_eV_per_atom": -1.183, "structure_is_by_analogy": true}, {"formula": "InAlI4", "space_group": "P2_1/m", "share_of_atoms": 0.5, "formation_energy_eV_per_atom": -0.696, "structure_is_from": "the Materials Project"}], "energy_above_that_mixture_meV_per_atom": 12}, "structure": {"cell": {"a": 7.531, "c": 31.804}, "sites": [["Cs", "3a", 0, 0, 0], ["In", "3b", 0, 0, 0.5], ["Al", "6c", 0, 0, 0.2559], ["I", "6c", 0, 0, 0.3356], ["I", "18f", -0.0058, 0.371, 0.4376]], "relaxed_in": "r²SCAN+rVV10", "before_relaxation": {"source": "a calculated one from the Alexandria database", "space_group": "R-3", "cell": {"a": 7.757, "c": 33.664}, "sites": [["Cs", "3a", 0, 0, 0], ["In", "3b", 0, 0, 0.5], ["Al", "6c", 0, 0, 0.2544], ["I", "6c", 0, 0, 0.3303], ["I", "18f", 0.0027, 0.3728, 0.4373]]}}, "notes_on_the_results": {"notes": ["Through its 6 I, In shares corners with 6 Al. Through its 4 I, Al shares corners with 3 In. That count leaves out Cs.", "No moments survive from a start with parallel spins.", "The band gap is indirect, from a point near k = (0.18, 0.07, 0.14) to the zone-boundary point k = (0, 0, 1.5). The least direct gap lies at the zone-boundary point k = (0, 0, 1.5). Here k is in the reciprocal axes of the conventional cell."], "on_the_method": {"known_error": "On compounds with a large volume per atom in our tests, it missed measured formation enthalpies by 0.06 eV per atom and volumes by 1.7% on average. Its competing phases and elements may have used any of our builds. Put on one zero, their energies agreed within 0.13 meV per atom in nine of ten, but about one magnetic run in fifty ended in another state."}}, "run_times": {"relaxation_and_ground_state": ["The learned potential PET-MAD, first guess at the structure, which DFT may not use (12 atoms): 13 s on 4 vCPUs (Intel Xeon).", "Our DFT code, r²SCAN+rVV10 single point, 2 runs (12 atoms): 11 s (16 k-points) and 18 s (25 k-points, spin-polarised) on 4 vCPUs (Intel Xeon).", "Our DFT code, r²SCAN+rVV10 relaxation, 2 runs (12 atoms): 8 s (81 k-points, 2 steps) and 12 s (25 k-points, 7 steps) on 16 vCPUs (Intel Xeon).", "Our DFT code, r²SCAN+rVV10 single point with band energies, 3 runs (12 atoms, 25 k-points): from 11 s (bands at 37 k-points) to 13 s (bands at 40 k-points) on 16 vCPUs (Intel Xeon), summing to 37 s.", "Our DFT code, r²SCAN+rVV10+SOC single point with band energies (12 atoms, 16 k-points, bands at 8 k-points): 24 s on 16 vCPUs (Intel Xeon).", "Together these used 24 vCPU-minutes."]}}